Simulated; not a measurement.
{"formula": "CsErS2", "space_group": "P6_3/mmc", "property": "electronic permittivity and Born charges", "method": {"name": "HSE06 perturbation theory, with the ions held, on the structure from r²SCAN+rVV10", "program": "our DFT code", "known_error": "In our tests of HSE06 on 19 crystals without moments, the electronic permittivity was typically 2% from the measured one, and at worst 35% too low, but no tested crystal had 4f in the core."}, "notes": ["The indices and the reflectance, at normal incidence, hold well below the gap and above the vibrations, and the polarisability is by Clausius and Mossotti's relation. A single permittivity is a mean over directions, and the single index and the reflectance follow from the mean electronic permittivity. The principal indices are listed lowest first, and the birefringence is their spread.", "Tensors have x along a and y in the plane of a and b, and a Born tensor is that of the atom at its site's listed position, with a row for each direction of the field.", "The structure's stability wasn't tested in HSE06.", "The remaining notes are on the crystal's structure and ground state.", "Er is calculated as trivalent, with its 4f electrons held in the core, so their moment and levels are left out. Its PAW file is pslibrary's, regenerated with an added f projector that was set by agreement with VASP.", "The gap in r²SCAN+rVV10 is usually too narrow, but the 4f levels that are left out, above all Pr's and Tb's, can really lie inside a wide gap, and make the real one narrower still."], "structure": {"cell": {"a": 4.014, "c": 15.987}, "sites": [["Cs", "2c", "1/3", "2/3", 0.25], ["Er", "2a", 0, 0, 0], ["S", "4f", "1/3", "2/3", 0.5909]], "relaxed_in": "r²SCAN+rVV10", "starting_structure": "a calculated one from the Open Quantum Materials Database"}, "values": {"electronic_permittivity": 4.54, "refractive_index": 2.13, "principal_refractive_indices": [2.068, 2.161, 2.161], "birefringence": 0.093, "reflectance_below_the_gap": 0.13, "electronic_polarisability_Å3_per_formula_unit": 14.4, "electronic_permittivity_tensor": [[4.67, 0, 0], [0, 4.67, 0], [0, 0, 4.28]], "born_charges_e": [{"site": "Cs", "mean": 1.42, "tensor": [[1.05, 0, 0], [0, 1.05, 0], [0, 0, 2.14]]}, {"site": "Er", "mean": 3.46, "tensor": [[4.15, 0, 0], [0, 4.15, 0], [0, 0, 2.09]]}, {"site": "S", "mean": -2.44, "tensor": [[-2.6, 0, 0], [0, -2.6, 0], [0, 0, -2.11]]}]}, "ground_state": {"method": "r²SCAN+rVV10", "program": "our DFT code", "energy_above_hull_meV_per_atom": 0, "magnetic_order_without_4f_moments": "none"}, "run_times": {"this_property": ["Our DFT code, HSE06 single point (8 atoms, 16 k-points): 23 s on 16 vCPUs (Intel Xeon).", "Our DFT code, HSE06 DFPT permittivity and Born charges with their ground state (8 atoms, 16 k-points, 128-point k-mesh for the field's response in a reduced basis, 200-point k-mesh for the sum of the electric susceptibility, 9-point k-mesh for the exact exchange in that response): 13 min on 32 vCPUs (Intel Xeon).", "Together these used 7.1 vCPU-hours."]}}